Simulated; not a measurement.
{"formula": "YGa3(BO3)4", "space_group": "R32", "property": "surface energy and band edges", "of": {"face": "(1 1 -2 3)", "terminations": ["O (out of BO), with half a plane of B at 0.74 Å, Y at 0.86 Å, half a plane of O at 1.06 Å, O at 1.19 Å, O at 1.55 Å, half a plane of Ga at 2.07 Å, BO at 2.19 Å, 2 O at 2.39 Å, half a plane of O at 2.59 Å and Ga at 2.83 Å beneath it as cut", "half a plane of O, with half a plane of Ga at 0.53 Å, B at 0.64 Å, 2 O at 0.96 Å, half a plane of O at 1.54 Å, O at 1.62 Å, half a plane of B at 1.85 Å, Ga at 1.96 Å, 2 O at 2.20 Å, 2 O at 2.40 Å, B (out of BO) at 2.60 Å and 2 Ga at 2.72 Å beneath it as cut"]}, "method": {"name": "r²SCAN on a slab, with HSE06 for the band edges that are marked so", "program": "dft", "known_error": "In our tests on ten faces, ionisation energies were on average 0.4 eV off in HSE06 and 0.8 in r²SCAN, and up to 1.1 and 1.7 too low (MgO), and seven faces' affinities 0.3 and 0.4 eV off on average, and up to 0.9 and 1.2; the surface energy is untested."}, "notes": ["The band edges are the crystal's own, and leave out the face's states in the gap, which either side may hold.", "The cut isn't flat, but goes round some atoms.", "The cut breaks 10.3 Ga–O (1.93 to 2.00 Å) and 3.4 Y–O (2.33 Å) bonds per nm², for the two new faces together.", "The slab's two sides differ, so its energy and stress are their means, and any pair of numbers is in the order of the terminations.", "The slab is bare and stoichiometric. A learned potential (PET-OMat) chose its cut and starting positions, from which r²SCAN relaxed it, with its middle held. A reconstruction may have been missed.", "The remaining notes are on the crystal's structure and ground state.", "The gap in r²SCAN is typically 20 to 30% too narrow, by our tests."], "caution": "Some of these results are doubtful; see the notes after them.", "values": {"mean_surface_energy_J_per_m2": 1.08, "ionisation_energy_eV": [7.4, 7.75], "electron_affinity_eV": [1.84, 2.2], "ionisation_energy_hse06_eV": [8.27, 8.6], "electron_affinity_hse06_eV": [1.5, 1.83], "filled_surface_states_above_valence_top_eV": 0.75, "empty_surface_states_below_conduction_bottom_eV": 1.42, "mean_tensile_surface_stress_averaged_over_directions_N_per_m": 1.5, "outer_atoms_move_out_from_slab_middle_A": [{"O": -0.21}, {"O": -0.06}]}, "structure": {"cell": {"a": 9.45, "c": 7.433}, "sites": [["Y", "3a", 0, 0, 0], ["Ga", "9d", 0.5511, 0, 0], ["B", "3b", 0, 0, 0.5], ["B", "9e", 0.4465, 0, 0.5], ["O", "9e", 0.5919, 0, 0.5], ["O", "9e", 0.8543, 0, 0.5], ["O", "18f", 0.0272, 0.2123, 0.1832]], "relaxed_in": "r²SCAN", "starting_structure": "a calculated one from the Materials Project", "slab": {"atoms": 160, "thickness_A": 17.6, "surface_cell": {"a": 5.99, "b": 14.65, "gamma": 84.3}}}, "ground_state": {"method": "r²SCAN", "program": "dft", "energy_above_hull_meV_per_atom": 5, "magnetic_order": "none"}, "notes_on_the_results": {"notes": ["The surface stress isn't converged with thickness: a thinner slab gives 1.9 N/m.", "Another cut of this face gives 1.11 J/m², as the mean of its two sides."]}, "run_times": {"this_property": ["The learned potential PET-OMat, first guess at the structure, which DFT may not use (20 atoms): 12 s on 4 vCPUs (AMD EPYC).", "The learned potential PET-OMat, screening and relaxations of candidate slabs, 4 runs: from 2.3 min (at most 128 atoms, 1 face) to 16 min (at most 128 atoms, 12 faces) on 16 vCPUs, summing to 31 min.", "r²SCAN single point, 15 runs (cell with vacuum): from 12 s (40 atoms, 9 k-points) to 1.8 min (160 atoms, 8 k-points) on 16 vCPUs, summing to 12 min.", "r²SCAN single point, 3 runs (20 atoms): from 16 s (80 k-points) to 24 s (96 k-points) on 4 vCPUs, summing to 56 s.", "r²SCAN single point (40 atoms, 16 k-points, cell with vacuum): 13 s on 16 vCPUs (AMD EPYC).", "r²SCAN relaxation in a fixed cell (40 atoms, 9 k-points, cell with vacuum, 5 steps): 24 s on 16 vCPUs (AMD EPYC).", "r²SCAN relaxation in a fixed cell, 7 runs (cell with vacuum): from 30 s (80 atoms, 6 k-points, 6 steps) to 2.1 min (160 atoms, 6 k-points, 7 steps) on 16 vCPUs (AMD EPYC), summing to 9.0 min.", "r²SCAN single point with band energies, 4 runs (cell with vacuum): from 60 s (60 atoms, 16 k-points, bands at 38 k-points) to 5.9 min (160 atoms, 8 k-points, bands at 22 k-points) on 16 vCPUs, summing to 14 min.", "r²SCAN single point with band energies, 2 runs (20 atoms, bands at 1 k-point): 10 s (28 k-points) and 12 s (54 k-points) on 4 vCPUs (AMD EPYC).", "HSE06 single point with band energies (20 atoms, 28 k-points, bands at 3 k-points): 30 s on 16 vCPUs (AMD EPYC).", "HSE06 single point, 4 runs (cell with vacuum): from 41 s (40 atoms, 9 k-points) to 2.3 min (80 atoms, 6 k-points) on 16 vCPUs (AMD EPYC), summing to 7.0 min.", "Together these used 20 vCPU-hours.", "These runs were for 4 cuts of its faces together."]}}